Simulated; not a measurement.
{"formula": "Ca6PdIn3", "space_group": "P2_1/m", "property": "relaxed structure and formation energy", "method": {"name": "r²SCAN", "program": "dft", "known_error": "On alloys and other crystals with few anions or none in our tests, it missed measured formation enthalpies by 0.05 eV per atom and volumes by 1.5% on average. Its competing phases and elements may have used any of our builds. Put on one zero, their energies agreed within 0.13 meV per atom in nine of ten, but about one magnetic run in fifty ended in another state."}, "notes": ["A learned potential took the relaxation's first steps, and DFT finished it. No distortion of lower symmetry was looked for, except any that an order of spins or orbitals brings, so the crystal may be unstable against one.", "The hull is built from a list of measured and predicted phases of these elements, in the same method. Most of those were relaxed by a learned potential and then loosely by DFT, which in a few left the potential's cell as it was.", "In our tests the cohesive energies of 22 transition metals missed by 0.4 eV per atom on average, and a compound carries its elements' errors in proportion.", "The states at the Fermi level are averaged over about 0.1 eV.", "A label such as Ca1 counts that element's sites, in the structure's order.", "The formation energy is relative to fcc Ca, fcc Pd (ferromagnetic in r²SCAN, unlike the real metal; the moments lower that metal by about 10 meV per Pd atom) and tetragonal In.", "Our list of phases has no other structure of this formula, so none was compared."], "values": {"formation_energy_eV_per_atom": -0.501, "energy_above_hull_meV_per_atom": 53, "cohesive_energy_eV_per_atom": 2.88, "band_gap_eV": 0.0, "states_at_fermi_level_per_eV_per_atom": 0.46, "unenhanced_sommerfeld_coefficient_mJ_per_K2_per_mol_of_atoms": 1.07, "density_g_per_cm3": 3.98, "volume_Å3_per_atom": 28.85, "magnetic_order": "none", "dimensions_of_bonding": 3, "is_polar": false, "nearest_neighbours_Å": {"Ca–Pd": 2.93, "Ca–In": 3.14, "In–In": 3.19}, "neighbours": {"Ca1": "7 In at 3.14 to 3.58 Å and 5 Ca at 3.43 to 3.75 Å [anticuboctahedron]", "Ca2": "3 Pd (1 at 3.13 and 2 at 3.21 Å), 4 In (1 at 3.23, 2 at 3.57 and 1 at 3.61 Å) and 7 Ca at 3.47 to 4.21 Å", "Ca3": "4 In (1 at 3.30, 2 at 3.32 and 1 at 3.64 Å) and 10 Ca (6 at 3.58 to 3.66 and 4 at 4.21 to 4.33 Å)", "Ca4": "1 Pd at 2.93 Å, 3 In (1 at 3.30 and 2 at 3.39 Å) and 6 Ca at 3.54 to 3.64 Å", "Ca5": "3 Pd (1 at 2.93 and 2 at 3.16 Å), 3 In (1 at 3.28 and 2 at 3.64 Å) and 7 Ca (6 at 3.47 to 3.75 and 1 at 4.23 Å)", "Ca6": "1 Pd at 2.99 Å, 5 In at 3.22 to 3.73 Å and 6 Ca at 3.53 to 3.97 Å [distorted anticuboctahedron]", "Pd": "8 Ca at 2.93 to 3.21 Å [cube]", "In1": "8 Ca at 3.14 to 3.64 Å and 3 In (1 at 3.19 and 2 at 3.33 Å)", "In2": "1 In at 3.19 Å and 9 Ca at 3.30 to 3.73 Å", "In3": "9 Ca at 3.22 to 3.64 Å and 2 In at 3.33 Å"}, "shortest_distances_of_other_pairs_Å": {"Pd–Pd": 3.72}, "lowest_mixture_of_other_formulas": [{"formula": "Ca5Pd2In", "space_group": "I4/mcm", "share_of_atoms": 0.4, "formation_energy_eV_per_atom": -0.594, "structure_is_from": "Alexandria"}, {"formula": "Ca2In", "space_group": "Pnma", "share_of_atoms": 0.3, "formation_energy_eV_per_atom": -0.468, "structure_is_from": "the Materials Project"}, {"formula": "CaIn", "space_group": "I4/mmm", "share_of_atoms": 0.3, "formation_energy_eV_per_atom": -0.586, "structure_is_from": "the Materials Project"}], "energy_above_that_mixture_meV_per_atom": 53}, "structure": {"cell": {"a": 9.411, "b": 5.347, "c": 12.311, "beta": 111.34}, "sites": [["Ca", "2e", 0.0222, 0.25, 0.4204], ["Ca", "2e", 0.266, 0.25, 0.999], ["Ca", "2e", 0.3688, 0.25, 0.3616], ["Ca", "2e", 0.378, 0.25, 0.6552], ["Ca", "2e", 0.6537, 0.25, 0.164], ["Ca", "2e", 0.8148, 0.25, 0.8453], ["Pd", "2e", 0.5372, 0.25, 0.9089], ["In", "2e", 0.0692, 0.25, 0.7222], ["In", "2e", 0.7354, 0.25, 0.5253], ["In", "2e", 0.9876, 0.25, 0.1375]], "relaxed_in": "r²SCAN", "before_relaxation": {"source": "a calculated one from the Alexandria database", "space_group": "P2_1/m", "cell": {"a": 9.398, "b": 5.41, "c": 12.26, "beta": 110.69}, "sites": [["Ca", "2e", 0.022, 0.25, 0.4197], ["Ca", "2e", 0.2667, 0.25, 0.9997], ["Ca", "2e", 0.367, 0.25, 0.3554], ["Ca", "2e", 0.3825, 0.25, 0.6513], ["Ca", "2e", 0.6533, 0.25, 0.1661], ["Ca", "2e", 0.8156, 0.25, 0.8434], ["Pd", "2e", 0.5367, 0.25, 0.907], ["In", "2e", 0.0759, 0.25, 0.7216], ["In", "2e", 0.7323, 0.25, 0.5277], ["In", "2e", 0.9876, 0.25, 0.1353]]}}, "notes_on_the_results": {"notes": ["No moments survive from a start with parallel spins."]}, "run_times": {"relaxation_and_ground_state": ["The learned potential PET-MAD, first guess at the structure, which DFT may not use (20 atoms): 12 s on 4 vCPUs (AMD EPYC).", "r²SCAN single point (20 atoms, 18 k-points, spin-polarised): 56 s on 4 vCPUs (AMD EPYC).", "r²SCAN single point, 3 runs (20 atoms): from 11 s (60 k-points, light settings) to 26 s (60 k-points, spin-polarised, light settings) on 16 vCPUs (Intel Xeon), summing to 60 s.", "r²SCAN relaxation (20 atoms, 72 k-points, 6 steps): 56 s on 16 vCPUs (Intel Xeon).", "r²SCAN single point with band energies (20 atoms, 96 k-points, bands at 133 k-points): 76 s on 16 vCPUs (Intel Xeon).", "Together these used 56 vCPU-minutes."]}}